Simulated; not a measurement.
{"formula": "KEuPSe4", "space_group": "P2_1/m", "property": "relaxed structure and ground state", "method": {"name": "HSEsol", "program": "our DFT code", "in_general": "The crystal is relaxed with density functional theory in our DFT code, a plane-wave PAW code, using HSEsol, a hybrid of PBEsol with a quarter of exact exchange at short range, with spin. DFT starts from a learned potential's guess (PET-MAD or PET-OMat) where that lies near the starting structure, and from the starting structure too where the guess goes far. A few collinear magnetic orders are tried wherever a moment survives, and the relaxation keeps the starting symmetry unless such an order lowers it. All this is at 0 K, for perfectly ordered crystals, without zero-point energy, spin–orbit coupling, a Hubbard U or long-range dispersion forces. Here r²SCAN relaxes each crystal first and searches its magnetic orders. HSEsol then relaxes it again on a coarser k-mesh, and its energy is corrected to the usual mesh by the change that r²SCAN shows between the two. In HSE06, where we tested it, that leaves an error of about 2 meV per atom in an insulator, and up to 20 in a metal. Where both functionals give a crystal no moments and a gap of over 0.15 eV, and r²SCAN shows that the coarser mesh displaces its structure, that is corrected in the same way.", "caveats": ["With divalent europium a hybrid's gap can depend on the code. In HSE06, on the same structures of 18 such crystals, VASP's gap was 6 to about 75% narrower than that of our DFT code, with a median of 13%. The difference was mostly about 0.2 eV, so it matters most in narrow gaps. Our DFT code is probably nearer to HSE06's own result, since its all-electron and PAW gaps agreed within 3% in three such crystals, though no independent code has confirmed that.", "HSEsol keeps HSE06's screening length, which HSE06's authors chose partly by its agreement with 13 solids' measured band gaps, and this crystal may have been among them."]}, "notes": ["Eu's 4f electrons are in the valence. Functionals often place such levels poorly, and we haven't tested HSEsol on them."], "caution": "Some of these results are doubtful; see the notes after them.", "values": {"volume_Å3_per_atom": 29.23, "density_g_per_cm3": 4.37, "formation_energy_eV_per_atom": -1.126, "band_gap_eV": 1.63, "magnetic_order": "ferromagnetic", "net_spin_moment_μB_per_formula_unit": 7.0, "largest_atomic_spin_moment_μB": 6.92}, "structure": {"cell": {"a": 6.838, "b": 6.962, "c": 8.997, "beta": 107.19}, "sites": [["K", "2e", 0.241, 0.25, 0.4346], ["Eu", "2e", 0.2683, 0.25, 0.9515], ["P", "2e", 0.7039, 0.25, 0.8095], ["Se", "2e", 0.8753, 0.25, 0.0572], ["Se", "2e", 0.8995, 0.25, 0.6573], ["Se", "4f", 0.4988, 0.4988, 0.7637]], "relaxed_in": "HSEsol", "starting_structure": "a measured one from the Crystallography Open Database", "before_relaxation": {"space_group": "P2_1/m", "cell": {"a": 6.847, "b": 6.952, "c": 9.044, "beta": 107.68}, "sites": [["K", "2e", 0.2265, 0.25, 0.4305], ["Eu", "2e", 0.2713, 0.25, 0.9525], ["P", "2e", 0.6985, 0.25, 0.8037], ["Se", "2e", 0.8702, 0.25, 0.0529], ["Se", "2e", 0.9007, 0.25, 0.655], ["Se", "4f", 0.4951, 0.5018, 0.7558]]}}, "measured": ["Measured at 173 K: a = 6.847 Å, b = 6.952 Å, c = 9.044 Å and β = 107.68° (Aitken et al., Inorganic Chemistry, 2000; COD 4320829). The relaxed volume is 0.2% smaller. In the measured cell, the relaxed fractional coordinates put every atom within 0.10 Å of its measured place."], "notes_on_the_results": {"notes": ["Relaxed KEuPSe₄: space group P2_1/m, 14 atoms in the primitive cell, 29.23 Å³ per atom, 4.37 g/cm³", "Neighbours: K has 8 Se at 3.36 to 3.64 Å [1 more Se at 4.35 Å]. Eu has 8 Se (6 at 3.07 to 3.15 and 2 at 3.61 Å) [1 more Se at 3.97 Å]. P has 4 Se (1 at 2.18 and 3 at 2.19 Å). Se1 has 1 P at 2.19 Å, 3 Eu (1 at 3.10 and 2 at 3.61 Å) and 1 K at 3.57 Å. Se2 has 1 P at 2.18 Å, 1 Eu at 3.07 Å and 3 K (1 at 3.50 and 2 at 3.64 Å). Se3 has 1 P at 2.19 Å, 2 Eu at 3.12 and 3.15 Å and 2 K at 3.36 and 3.43 Å. The shortest Eu–P distance is 3.57 Å and K–P 3.88 Å.", "DFT ends in this structure both from the starting structure and from a learned potential's guess. Those two relaxations were in r²SCAN, from whose result HSEsol went on.", "Formation energy: −1.126 eV per atom, from bcc K (space group Im-3m), distorted bcc Eu (space group Cmme, antiferromagnetic in the lowest state that our search found in HSEsol), black P (space group Cmce; measured enthalpies usually start from red P or else from white P, which lies higher) and trigonal Se (space group P3_121).", "Magnetism: undecided, since HSEsol can't rank its best parallel and opposed orders. The results here are for the one that is ferromagnetic, with a net moment of 7.00 μB per formula unit (μ₀M = 0.399 T). The pairs that Se bridges at over 140° are Eu–Se–Eu at 6.84 Å (150°) and 6.96 Å (149°). The moments within atomic spheres, whose radii are about 0.4 of each atom's shortest bond and so grow with it, are Eu 6.92 μB. r²SCAN searched the magnetic orders from ten collinear starts, and its best with opposed spins was then relaxed in HSEsol too. In HSEsol that lies within 0.1 meV per Eu of parallel spins, which is too little to rank them. r²SCAN favours opposed spins, so an order that wasn't run in HSEsol may lie lower than either. So that difference isn't given as the energy between orders. In r²SCAN itself, the best order with opposed spins lies 0.1 meV per Eu below parallel spins.", "r²SCAN had relaxed the crystal to 29.63 Å³ per atom.", "Band gap (HSEsol): 1.63 eV on the run's own k-mesh. The search for edges between its points didn't find this state of the orbitals again, so the gap may be smaller."], "on_the_method": {"caveats": ["The search for edges between its points didn't find this state of the orbitals again, so the gap may be smaller."]}}, "run_times": {"this_calculation": ["Our DFT code, r²SCAN single point, 10 runs (spin-polarised): from 14 s (14 atoms, 36 k-points, light settings) to 43 s (28 atoms, 4 k-points) on 4 vCPUs (AMD EPYC), summing to 3.2 min.", "Our DFT code, r²SCAN single point, 15 runs (spin-polarised): from 8 s (28 atoms, 15 k-points, light settings) to 61 s (28 atoms, 60 k-points) on 16 vCPUs, summing to 5.5 min.", "Our DFT code, r²SCAN relaxation, 2 runs (14 atoms, spin-polarised): 17 s (24 k-points, 5 steps) and 25 s (54 k-points, 6 steps) on 16 vCPUs (AMD EPYC).", "Our DFT code, HSEsol single point, 2 runs (14 atoms, 8 k-points, spin-polarised): 5.0 to 5.7 min each on 16 vCPUs (Intel Xeon).", "Our DFT code, HSEsol single point, 2 runs (28 atoms, 4 k-points, spin-polarised): 4.0 to 7.1 min each on 32 vCPUs (AMD EPYC).", "Our DFT code, PBEsol+U single point, 2 runs (spin-polarised): 8 s (14 atoms, 8 k-points) and 14 s (28 atoms, 9 k-points) on 4 vCPUs (AMD EPYC).", "Our DFT code, HSEsol relaxation (14 atoms, 8 k-points, spin-polarised, 5 steps): 14 min on 16 vCPUs (Intel Xeon).", "Our DFT code, HSEsol relaxation (28 atoms, 4 k-points, spin-polarised, 5 steps): 13 min on 32 vCPUs (AMD EPYC).", "Our DFT code, r²SCAN single point with band energies, 3 runs (14 atoms, 96 k-points, spin-polarised): from 19 s (bands at 11 k-points) to 72 s (bands at 128 k-points) on 16 vCPUs (AMD EPYC), summing to 1.9 min.", "Our DFT code, HSEsol single point with band energies (14 atoms, 3×3×3 k-mesh, bands at 2 k-points, spin-polarised): 4.4 min on 16 vCPUs (AMD EPYC).", "Together these used 23 vCPU-hours."]}}